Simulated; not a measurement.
{"series": "Permittivity and gap: a (hkl) superlattice of rutile TiO₂ and ZrO₂, with 2 and 2 planes of cations in turn, stress-free", "what_changes": "the layers' plane", "about": "These values are gathered from the members' own records, and the series may have further members that aren't given here. A pair of members is compared in the methods that have both. The methods disagree on it if two put it in opposite orders, each by more than any stated margin, and it's otherwise too close to tell if one is within that margin. Signs are counted likewise. A percentage is null where the mean size is within the margin. Agreement between methods doesn't show that they're right.", "quantities": [{"quantity": "1000 over the static permittivity normal to the layers", "methods_and_checks": ["DFT in VASP at 0 K, in small ordered cells, from structures that the learned potential PET-MAD proposed. Each functional has its own relaxations. A ferroelectric cell's permittivity is that of one frozen domain. So a dopant or strain that makes it more polar can lower it here, and yet raise it at room temperature, by bringing the Curie point nearer. No such permittivity has a check against measurements. Of the checks against measurements that bear on such cells, r²SCAN+rVV10 passed 1 and missed 2, as the members' records say. None was of a superlattice. Undoped rutile TiO₂ is much too soft here. Its permittivity in r²SCAN+rVV10 is about 270 along a and 440 along c, against a measured 90 and 167 at room temperature, and 115 and 251 at 4 K (Samara and Peercy). So it probably turns polar too readily with strain or dopants. In PBEsol even the stress-free crystal distorts, by its vibration at (½, ½, ¼), which the real one doesn't."], "members": [{"member": "(001)", "r²SCAN+rVV10": 16.3, "PBEsol": 15.8, "LDA": 17.0}, {"member": "(100)", "note": "By formal charges, its ions' shifts give a polarisation in µC/cm² of 21.5 in r²SCAN+rVV10, 23.4 in PBEsol and 20.4 in the LDA. Its own record lists a doubt.", "r²SCAN+rVV10": 22.8, "PBEsol": 22.2, "LDA": 23.2}, {"member": "(101)", "r²SCAN+rVV10": 16.6, "PBEsol": 15.2, "LDA": 17.0}, {"member": "(110)", "note": "Its own record lists a doubt.", "r²SCAN+rVV10": 19.5, "PBEsol": 17.9, "LDA": 19.3}], "agreement": {"margin": 0.4, "all methods": {"on_each_member's_sign": {"agree": 4, "disagree": 0}, "on_each_pair's_order": {"agree": 5, "disagree": 0, "too_close_to_tell": 1}}, "PBEsol against r²SCAN+rVV10": {"on_each_member's_sign": {"agree": 4, "disagree": 0}, "on_each_pair's_order": {"agree": 5, "disagree": 0, "too_close_to_tell": 1}, "mean_difference": -1.03, "mean_absolute_difference_as_percent_of_the_mean_size": 5.5, "mean_absolute_difference_in_changes_between_members_as_percent_of_their_mean_size": 18.3}, "LDA against r²SCAN+rVV10": {"on_each_member's_sign": {"agree": 4, "disagree": 0}, "on_each_pair's_order": {"agree": 5, "disagree": 0, "too_close_to_tell": 1}, "mean_difference": 0.325, "mean_absolute_difference_as_percent_of_the_mean_size": 2.3, "mean_absolute_difference_in_changes_between_members_as_percent_of_their_mean_size": 12.1}}}, {"quantity": "1000 over the mean static permittivity", "methods_and_checks": ["DFT in VASP at 0 K, in small ordered cells, from structures that the learned potential PET-MAD proposed. Each functional has its own relaxations. A ferroelectric cell's permittivity is that of one frozen domain. So a dopant or strain that makes it more polar can lower it here, and yet raise it at room temperature, by bringing the Curie point nearer. No such permittivity has a check against measurements. Of the checks against measurements that bear on such cells, r²SCAN+rVV10 passed 1 and missed 2, as the members' records say. None was of a superlattice. Undoped rutile TiO₂ is much too soft here. Its permittivity in r²SCAN+rVV10 is about 270 along a and 440 along c, against a measured 90 and 167 at room temperature, and 115 and 251 at 4 K (Samara and Peercy). So it probably turns polar too readily with strain or dopants. In PBEsol even the stress-free crystal distorts, by its vibration at (½, ½, ¼), which the real one doesn't."], "members": [{"member": "(001)", "r²SCAN+rVV10": 13.1, "PBEsol": 14.9, "LDA": 11.7}, {"member": "(100)", "note": "By formal charges, its ions' shifts give a polarisation in µC/cm² of 21.5 in r²SCAN+rVV10, 23.4 in PBEsol and 20.4 in the LDA. Its own record lists a doubt.", "r²SCAN+rVV10": 23.3, "PBEsol": 23.3, "LDA": 23.3}, {"member": "(101)", "r²SCAN+rVV10": 14.1, "PBEsol": 14.2, "LDA": 13.5}, {"member": "(110)", "note": "Its own record lists a doubt.", "r²SCAN+rVV10": 19.6, "PBEsol": 17.8, "LDA": 18.7}], "agreement": {"margin": 0.4, "all methods": {"on_each_member's_sign": {"agree": 4, "disagree": 0}, "on_each_pair's_order": {"agree": 5, "disagree": 1}}, "PBEsol against r²SCAN+rVV10": {"on_each_member's_sign": {"agree": 4, "disagree": 0}, "on_each_pair's_order": {"agree": 5, "disagree": 1}, "mean_difference": 0.025, "mean_absolute_difference_as_percent_of_the_mean_size": 5.3, "mean_absolute_difference_in_changes_between_members_as_percent_of_their_mean_size": 30.2}, "LDA against r²SCAN+rVV10": {"on_each_member's_sign": {"agree": 4, "disagree": 0}, "on_each_pair's_order": {"agree": 6, "disagree": 0}, "mean_difference": -0.725, "mean_absolute_difference_as_percent_of_the_mean_size": 4.1, "mean_absolute_difference_in_changes_between_members_as_percent_of_their_mean_size": 12.5}}}, {"quantity": "the permittivity between fields of ±1 MV/cm normal to the layers", "methods_and_checks": ["DFT in VASP at 0 K, in small ordered cells, from structures that the learned potential PET-MAD proposed. Each functional has its own relaxations. Of the checks against measurements that bear on such cells, r²SCAN+rVV10 passed none and missed 1, as the members' records say. None was of a superlattice."], "members": [{"member": "(001)", "r²SCAN+rVV10": 61.7, "PBEsol": 63.2, "LDA": 60.0}, {"member": "(100)", "note": "Its own record lists a doubt.", "r²SCAN+rVV10": 43.8, "PBEsol": 44.8, "LDA": 43.4}, {"member": "(101)", "r²SCAN+rVV10": 60.0, "PBEsol": 65.5, "LDA": 58.2}, {"member": "(110)", "note": "Its own record lists a doubt.", "r²SCAN+rVV10": 50.5, "PBEsol": 55.7, "LDA": 50.6}], "agreement": {"margin": 1.8, "all methods": {"on_each_member's_sign": {"agree": 4, "disagree": 0}, "on_each_pair's_order": {"agree": 5, "disagree": 0, "too_close_to_tell": 1}}, "PBEsol against r²SCAN+rVV10": {"on_each_member's_sign": {"agree": 4, "disagree": 0}, "on_each_pair's_order": {"agree": 5, "disagree": 0, "too_close_to_tell": 1}, "mean_difference": 3.3, "mean_absolute_difference_as_percent_of_the_mean_size": 6.1, "mean_absolute_difference_in_changes_between_members_as_percent_of_their_mean_size": 27.2}, "LDA against r²SCAN+rVV10": {"on_each_member's_sign": {"agree": 4, "disagree": 0}, "on_each_pair's_order": {"agree": 5, "disagree": 0, "too_close_to_tell": 1}, "mean_difference": -0.95, "mean_absolute_difference_as_percent_of_the_mean_size": 1.9, "mean_absolute_difference_in_changes_between_members_as_percent_of_their_mean_size": 11.1}}}, {"quantity": "the gap, in eV", "methods_and_checks": ["DFT in VASP at 0 K, in small ordered cells, from structures that the learned potential PET-MAD proposed. Each functional has its own relaxations, but for the hybrids and any G₀W₀, which are on the r²SCAN+rVV10 structures. Of the checks against measurements that bear on such cells, HSE06 passed 1 and missed none, as the members' records say. None was of a superlattice."], "members": [{"member": "(001)", "r²SCAN+rVV10": 2.78, "PBEsol": 2.43, "LDA": 2.35, "HSE06": 4.0, "dielectric-dependent hybrid": 3.89}, {"member": "(100)", "note": "Its own record lists a doubt.", "r²SCAN+rVV10": 2.78, "PBEsol": 2.42, "LDA": 2.36, "HSE06": 3.97, "dielectric-dependent hybrid": 3.92}, {"member": "(101)", "r²SCAN+rVV10": 2.68, "PBEsol": 2.35, "LDA": 2.23, "HSE06": 3.89, "dielectric-dependent hybrid": 3.8}, {"member": "(110)", "note": "Its own record lists a doubt.", "r²SCAN+rVV10": 2.73, "PBEsol": 2.36, "LDA": 2.31, "HSE06": 3.95, "dielectric-dependent hybrid": 3.95}], "agreement": {"margin": 0.02, "all methods": {"on_each_member's_sign": {"agree": 4, "disagree": 0}, "on_each_pair's_order": {"agree": 2, "disagree": 3, "too_close_to_tell": 1}}, "PBEsol against r²SCAN+rVV10": {"on_each_member's_sign": {"agree": 4, "disagree": 0}, "on_each_pair's_order": {"agree": 4, "disagree": 0, "too_close_to_tell": 2}, "mean_difference": -0.352, "mean_absolute_difference_as_percent_of_the_mean_size": 12.9, "mean_absolute_difference_in_changes_between_members_as_percent_of_their_mean_size": 37.1}, "LDA against r²SCAN+rVV10": {"on_each_member's_sign": {"agree": 4, "disagree": 0}, "on_each_pair's_order": {"agree": 5, "disagree": 0, "too_close_to_tell": 1}, "mean_difference": -0.43, "mean_absolute_difference_as_percent_of_the_mean_size": 15.7, "mean_absolute_difference_in_changes_between_members_as_percent_of_their_mean_size": 28.6}, "HSE06 against r²SCAN+rVV10": {"on_each_member's_sign": {"agree": 4, "disagree": 0}, "on_each_pair's_order": {"agree": 4, "disagree": 0, "too_close_to_tell": 2}, "mean_difference": 1.21, "mean_absolute_difference_as_percent_of_the_mean_size": 44.1, "mean_absolute_difference_in_changes_between_members_as_percent_of_their_mean_size": 28.6}, "dielectric-dependent hybrid against r²SCAN+rVV10": {"on_each_member's_sign": {"agree": 4, "disagree": 0}, "on_each_pair's_order": {"agree": 3, "disagree": 2, "too_close_to_tell": 1}, "mean_difference": 1.15, "mean_absolute_difference_as_percent_of_the_mean_size": 41.8, "mean_absolute_difference_in_changes_between_members_as_percent_of_their_mean_size": 100.0}}}]}